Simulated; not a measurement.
{"formula": "AgGa2Sn2", "space_group": "P4/mbm", "property": "optical response and colour of a metal", "method": {"name": "r²SCAN", "program": "dft", "known_error": "In our tests on 21 metals, its reflectance near 633 nm missed the measured one by 4 percentage points in the median, but by 19 to 28 in copper, TiN and AuAl₂, and in an earlier test by 38 in VN."}, "notes": ["The spectrum is that of independent particles, without local fields or spin–orbit coupling. The free electrons' damping isn't calculated, but taken as 0.1 eV. The transitions between bands are smeared by 0.1 eV, and their lifetimes, which would smooth peaks and dips, are left out.", "A reflectance is a flat surface's at normal incidence, and the colour is that of its mirror reflection in daylight. They and ε are means over polarisations. The film is free-standing and has that mean ε, and the sunlight is AM1.5G. The sphere is far smaller than the wavelength, and a value for a range is a mean over photon energy.", "r²SCAN puts the filled d bands of Ag too high, so any transitions from them begin too low, in a true metal by some tenths of an eV.", "The lowest plasmon is taken as the first energy at which ε₁ rises through zero with an ε₂ under 2, or under 5 if that zero is sharp. The strongest peak of energy loss can lie far higher. Over 8 eV ε₁ often grazes zero, so the plasmon can be many eV wide, and another zero could have counted. Its energy hasn't been tested against measurement.", "The remaining notes are on the crystal's structure and ground state.", "r²SCAN puts grey tin, the reference for Sn, about 0.1 eV per atom too far below white tin, the metal (against the real difference in Mehl et al., arXiv:2010.07168). So a metal's formation energy can be about 0.1 eV too high for each Sn atom, as our fit to measured intermetallics also finds, with a wide scatter. That changes its energy above the hull only where elemental Sn is a competing phase."], "structure": {"cell": {"a": 7.079, "c": 4.345}, "sites": [["Ag", "2a", 0, 0, 0], ["Ga", "4g", 0.1298, 0.6298, 0], ["Sn", "4h", 0.3168, 0.8168, 0.5]], "relaxed_in": "r²SCAN", "starting_structure": "a calculated one from the Alexandria database"}, "values": {"unscreened_plasma_energy_of_free_electrons_eV": 7.29, "least_unscreened_plasma_energy_over_polarisations_eV": 6.69, "polarisation_of_plasmon_and_onset": "along c", "lowest_plasmon_eV": 12.57, "interband_onset_eV": null, "reflectance_percent": {"450 nm": 82, "550 nm": 80, "633 nm": 81, "650 nm": 81}, "permittivity_at_633_nm": {"ε1": -32, "ε2": 28}, "interband_ε2": {"0.5 eV": 156, "0.75 eV": 126, "1 eV": 76, "1.25 eV": 52, "1.5 eV": 38, "2 eV": 26, "3 eV": 9.8, "5 eV": 2.6}, "plasmonic_quality_−ε1/ε2_at_633_nm": 1.2, "colour_CIELAB": {"L*": 92, "a*": 1, "b*": -1, "C*": 2}, "sunlight_absorbed_by_an_opaque_piece_percent": 17, "daylight_through_a_10_nm_film_percent": 12, "width_of_hyperbolic_range_eV": 0.0, "absorption_of_a_small_sphere_in_water_um2_per_um3": {"400 to 700 nm": 5.8, "700 to 1350 nm": 1.6}, "mean_interband_ε2_from_800_to_2500_nm": 84}, "ground_state": {"method": "r²SCAN", "program": "dft", "energy_above_hull_meV_per_atom": 192, "magnetic_order": "none"}, "notes_on_the_results": {"notes": ["The free electrons' plasma energy is 7.29 eV (6.7 across c and 8.4 along c). The plasmon is given for light polarised along c, where the crystal conducts best. With the transitions between bands, the lowest plasmon lies at 12.57 eV, where that polarisation's ε₁ rises through zero and ε₂, with the free electrons' part, is 0.35.", "For light polarised along c, the ε₂ of the transitions between bands is already over 1 at 0.3 eV, the lowest energy that is looked at, so no onset is given. A clear window, in which it stays under 1 just above the plasmon, is looked for only where the plasmon lies under 5 eV.", "At 633 nm, by axis, ε is −27 + 30i across c and −44 + 22i along c. Depending on the polarisation, it reflects 78% across c and 88% along c, a contrast of 10 points.", "The absorption of a small sphere of it in water has no strong, clear peak between 0.5 and 5 eV, but rises to 88 μm² per μm³ by 5 eV. The sphere's plasmon needs ε₁ near −3.5 and a small ε₂."]}, "run_times": {"this_property": ["r²SCAN single point with independent-particle optics (10 atoms, 252 k-points, 63-point k-mesh for the optics, 138 bands, k·p interpolation between the k-points): 2.0 min on 4 vCPUs (Intel Xeon)."]}}